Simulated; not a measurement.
{"material": "amorphous SiO₂/largely crystalline HfO₂ with an oxide layer of Be, at 3.6×10¹⁴ cations/cm²", "family": "thinner and thicker dipole layers between amorphous silica and largely crystalline hafnia", "design": {"dopant": "Be", "codopant": null, "share": 50, "cations": 4}, "added_cations_1e14_per_cm2": {"Be": 3.63}, "method": "Learned potentials made this structure. NEP89 quenched the two films, and PET-MAD relaxed them, and then, with every mass set to 25 u, melted the middle of the stack at 5000 K, held it at 3200 K for 4.5 ps, cooled it to 1400 K in 9 ps and then to 100 K, and relaxed it. r²SCAN at 500 eV (PAW, Γ point, dipole correction) then relaxed it for up to 12 steps, towards 0.12 eV/Å. Atoms tagged 0 stayed where the potentials put them, and those tagged 2 moved as one body. The undoped stacks' and crystalline oxides' values were calculated beforehand in the DFT code, with the same PAW files. A threshold shift is the vacuum step of a blank, which is the same stack with a layer of HfO₂, less this stack's. The blank's layer has as many cations as this one. What HSE06 adds to the blank is taken from a blank with eight. No cell was tested for whether bonds still join the silica to the hafnia.", "check_against_measurements": "At this dose the method failed its check. With La, Al and Y, mean shifts from the blank were 0.165 V off, where predicting no shift gives 0.166, though the three came out in the measured order. From the stack with no layer, which wasn't the check's zero, they were 0.05 V off. The measured values were interpolated or scaled from other doses, and the other elements and quantities are unchecked at this one. No measured shift was compared for Be.", "limits": "There is no silicon channel, gate metal or fixed charge, and the layer was put at the interface by hand. The potentials have no explicit long-range electrostatics. PET-MAD's energies favour large dipoles more than r²SCAN's do, so it probably exaggerates differences between layers. The slab's free faces can set its gap. The melt's height is fixed by an assumed volume for each oxide, which the added thickness mostly repeats.", "note": "This is one small glass. Its step scatters from glass to glass by 0.6 to 1.2 V, depending on the layer, so only the mean of many is a prediction. A state's shares are as the DFT code divides it among the atoms, and another division would give other shares.", "zero_of_the_shifts": "The blank only adds HfO₂ to HfO₂, which should shift nothing, yet its vacuum step lies 0.21 ± 0.05 V from that of the stack with no layer, for an unknown cause. So the zero of these shifts is unsure by about that much, and those from the blank were mostly more negative than the measured ones.", "threshold_shift_of_all_cells_V": {"mean": 0.007, "standard_error": 0.064, "cells": 128, "mean_from_the_stack_with_no_layer": 0.22}, "r2SCAN": {"vacuum_step_hafnia_less_silica_eV": -1.195, "slab_gap_eV": 3.758, "highest_filled_state_shares": {"O": 0.96, "Si": 0.0, "Hf": 0.04, "Be": 0.0}, "lowest_empty_state_shares": {"O": 0.46, "Si": 0.0, "Hf": 0.54, "Be": 0.0}, "threshold_shift_V": -0.181, "largest_force_left_eV_per_angstrom": 0.096, "dopants": {"Be": {"effective_coordination_number": 3.07, "oxygen_bond_angstrom": 1.556, "share_of_its_oxygens_on_Si": 0.62, "share_of_its_oxygens_on_Hf": 0.62}}, "Si_O_Si_bridges": 40, "oxygens_on_one_Si": 16, "O_O_bonds": 0}, "structure_from_the_learned_potentials": {"cell_angstrom": [10.5, 10.5, 27.0], "elements": "O O O O Si O O Si O O O Si O O Si O O Si O O O O O O O O O O Si O Si O Si O O Si O Si O O O O Si O Si O O Si O O Si Si Si O O Si O O O O O Si Si O Si Si O Si Si Si O O O O O O O O O O Hf Hf Hf Hf Hf O Hf O O Hf Hf O O O O O O O O Hf O O O Hf Hf O Hf O O Hf Hf O Hf O O Hf O O O O O O Hf O O Hf Hf Hf O O Hf Hf Hf O Hf O O O O O O O O O Be O O Be Be O Be O", "tags": "01000010101100001000110010110110011101110110101010101000111111100011011021212121222121112212122222112212122111122221211112211211211122221111122111111111", "positions_angstrom": [[1.927, 1.31, 7.549], [8.242, 9.003, 13.277], [3.949, 4.829, 5.778], [0.362, 1.265, 5.428], [1.901, 1.433, 5.916], [4.692, 8.739, 5.294], [6.032, 7.729, 13.746], [2.369, 4.428, 5.908], [0.988, 3.647, 12.093], [0.579, 6.617, 7.352], [1.206, 7.738, 9.826], [5.928, 6.954, 9.882], [9.398, 4.539, 7.129], [5.057, 4.369, 7.978], [8.849, 8.543, 5.974], [2.846, 0.21, 5.402], [0.659, 9.048, 11.915], [0.757, 1.27, 8.665], [10.086, 7.746, 5.252], [2.122, 8.178, 5.773], [9.024, 2.724, 11.238], [10.418, 6.264, 11.745], [7.41, 8.107, 5.341], [7.438, 3.297, 8.354], [5.724, 3.417, 10.277], [5.612, 6.641, 6.587], [4.734, 7.73, 9.135], [3.328, 9.889, 11.995], [5.364, 5.053, 6.548], [2.505, 5.853, 11.067], [5.261, 2.969, 11.721], [6.166, 9.104, 7.412], [8.04, 3.655, 6.877], [5.187, 6.254, 11.164], [0.556, 5.092, 9.477], [8.588, 8.006, 9.146], [9.86, 1.13, 7.861], [0.139, 2.462, 11.291], [6.013, 9.793, 12.115], [0.672, 2.439, 9.757], [2.357, 2.89, 5.354], [9.428, 9.153, 9.93], [9.152, 5.811, 15.835], [6.804, 4.389, 6.066], [3.878, 5.654, 11.872], [1.598, 4.3, 7.363], [4.698, 1.506, 11.668], [5.981, 8.136, 6.104], [8.789, 0.819, 15.878], [1.528, 5.65, 5.153], [8.087, 3.643, 12.212], [9.491, 1.085, 6.274], [6.263, 4.175, 9.009], [8.904, 10.156, 5.822], [3.611, 9.394, 7.6], [0.962, 7.053, 5.834], [6.598, 3.106, 12.644], [1.13, 10.414, 9.532], [7.098, 8.099, 9.855], [0.467, 1.123, 12.081], [9.117, 6.571, 9.562], [6.632, 9.179, 13.504], [4.733, 10.414, 11.369], [8.875, 8.168, 7.548], [4.966, 9.235, 8.491], [0.256, 5.11, 7.867], [6.698, 5.705, 9.214], [1.063, 6.269, 10.47], [3.306, 9.262, 6.0], [0.508, 9.138, 10.276], [4.965, 10.264, 9.741], [8.444, 2.309, 6.054], [2.645, 6.668, 21.785], [2.668, 1.898, 13.463], [2.641, 1.419, 21.788], [8.976, 3.627, 13.589], [6.143, 9.109, 21.843], [9.493, 2.953, 17.584], [4.39, 1.459, 19.833], [8.028, 5.11, 11.623], [9.644, 5.297, 20.313], [4.394, 2.712, 21.418], [0.894, 7.961, 21.415], [0.266, 5.003, 13.568], [7.892, 7.962, 21.415], [2.101, 4.172, 14.249], [9.981, 8.129, 13.372], [0.364, 2.034, 15.195], [7.892, 1.461, 19.833], [0.894, 2.711, 21.416], [0.884, 2.808, 18.127], [2.644, 9.109, 21.847], [4.105, 9.922, 17.226], [0.895, 4.183, 20.027], [0.889, 1.46, 19.831], [2.644, 3.86, 21.845], [9.642, 6.666, 21.785], [7.891, 6.711, 19.831], [9.7, 0.198, 18.176], [8.096, 1.28, 17.816], [6.142, 6.668, 21.785], [9.644, 3.857, 21.838], [2.372, 0.028, 15.161], [2.646, 0.047, 20.318], [0.152, 0.135, 16.215], [6.143, 1.419, 21.788], [6.143, 5.298, 20.314], [10.276, 4.612, 15.545], [0.808, 8.909, 17.026], [5.428, 0.565, 16.327], [2.46, 2.306, 15.502], [7.893, 9.434, 20.027], [6.143, 0.048, 20.318], [9.644, 9.106, 21.839], [6.144, 3.859, 21.842], [9.013, 2.882, 15.486], [4.391, 6.709, 19.828], [4.534, 5.137, 15.652], [6.443, 0.235, 18.026], [2.07, 3.818, 16.964], [3.699, 7.769, 15.127], [4.393, 4.182, 20.028], [4.393, 7.96, 21.415], [6.042, 4.883, 18.248], [3.966, 3.964, 12.116], [7.894, 2.712, 21.416], [1.786, 0.06, 13.096], [5.946, 4.173, 16.559], [4.393, 9.432, 20.029], [0.247, 9.592, 14.395], [2.765, 5.87, 15.327], [2.751, 8.874, 16.394], [9.645, 0.047, 20.316], [0.897, 9.434, 20.029], [2.644, 5.297, 20.315], [7.893, 4.184, 20.026], [9.709, 6.685, 17.036], [3.788, 6.238, 13.338], [7.024, 2.382, 16.382], [4.42, 2.286, 16.081], [1.152, 6.696, 14.099], [9.644, 1.415, 21.788], [0.892, 6.708, 19.831], [1.644, 1.238, 17.248], [2.438, 3.313, 12.88], [2.064, 6.845, 16.94], [9.131, 6.487, 14.336], [9.044, 5.905, 10.888], [4.662, 7.318, 14.014], [7.834, 4.839, 15.957], [0.591, 7.36, 17.245], [6.168, 10.186, 14.734]]}, "structure_after_r2SCAN": {"cell_angstrom": [10.5, 10.5, 27.0], "elements": "O O O O Si O O Si O O O Si O O Si O O Si O O O O O O O O O O Si O Si O Si O O Si O Si O O O O Si O Si O O Si O O Si Si Si O O Si O O O O O Si Si O Si Si O Si Si Si O O O O O O O O O O Hf Hf Hf Hf Hf O Hf O O Hf Hf O O O O O O O O Hf O O O Hf Hf O Hf O O Hf Hf O Hf O O Hf O O O O O O Hf O O Hf Hf Hf O O Hf Hf Hf O Hf O O O O O O O O O Be O O Be Be O Be O", "tags": "01000010101100001000110010110110011101110110101010101000111111100011011021212121222121112212122222112212122111122221211112211211211122221111122111111111", "positions_angstrom": [[1.927, 1.31, 7.549], [8.415, 9.202, 13.296], [3.949, 4.829, 5.778], [0.362, 1.265, 5.428], [1.901, 1.433, 5.916], [4.692, 8.739, 5.294], [6.22, 7.9, 13.816], [2.369, 4.428, 5.908], [1.138, 3.71, 12.1], [0.579, 6.617, 7.352], [1.329, 7.759, 9.841], [6.003, 6.984, 9.868], [9.398, 4.539, 7.129], [5.057, 4.369, 7.978], [8.849, 8.543, 5.974], [2.846, 0.21, 5.402], [0.799, 9.129, 11.929], [0.757, 1.27, 8.665], [10.086, 7.746, 5.252], [2.122, 8.178, 5.773], [9.158, 2.786, 11.332], [10.537, 6.292, 11.719], [7.41, 8.107, 5.341], [7.438, 3.297, 8.354], [5.802, 3.519, 10.311], [5.612, 6.641, 6.587], [4.779, 7.737, 9.146], [3.469, 9.963, 12.045], [5.364, 5.053, 6.548], [2.623, 5.896, 11.137], [5.391, 3.034, 11.755], [6.166, 9.104, 7.412], [8.04, 3.655, 6.877], [5.312, 6.308, 11.179], [0.662, 5.121, 9.471], [8.661, 7.995, 9.152], [9.86, 1.13, 7.861], [0.27, 2.523, 11.324], [6.154, 9.905, 12.129], [0.704, 2.447, 9.757], [2.357, 2.89, 5.354], [9.524, 9.109, 9.96], [9.39, 6.047, 15.838], [6.804, 4.389, 6.066], [4.021, 5.719, 11.92], [1.598, 4.3, 7.363], [4.821, 1.577, 11.637], [5.981, 8.136, 6.104], [9.028, 1.037, 15.999], [1.528, 5.65, 5.153], [8.22, 3.73, 12.274], [9.491, 1.085, 6.274], [6.286, 4.211, 8.994], [8.904, 10.156, 5.822], [3.611, 9.394, 7.6], [0.962, 7.053, 5.834], [6.731, 3.156, 12.674], [1.169, 10.428, 9.522], [7.175, 8.114, 9.861], [0.628, 1.193, 12.118], [9.181, 6.55, 9.54], [6.804, 9.351, 13.532], [4.857, 10.478, 11.376], [8.875, 8.168, 7.548], [4.966, 9.235, 8.491], [0.256, 5.11, 7.867], [6.735, 5.742, 9.148], [1.192, 6.281, 10.471], [3.306, 9.262, 6.0], [0.606, 9.146, 10.295], [5.01, 10.265, 9.746], [8.444, 2.309, 6.054], [3.024, 7.002, 21.895], [2.832, 2.001, 13.488], [3.019, 1.753, 21.898], [9.118, 3.797, 13.647], [6.521, 9.442, 21.954], [9.818, 3.237, 17.65], [4.768, 1.792, 19.944], [8.117, 5.168, 11.629], [10.022, 5.631, 20.424], [4.772, 3.046, 21.528], [1.273, 8.294, 21.526], [0.466, 5.155, 13.553], [8.27, 8.295, 21.525], [2.3, 4.31, 14.241], [10.143, 8.322, 13.42], [0.588, 2.226, 15.245], [8.271, 1.795, 19.943], [1.272, 3.044, 21.526], [1.206, 3.1, 18.191], [3.022, 9.443, 21.957], [4.445, 10.098, 17.196], [1.273, 4.516, 20.138], [1.268, 1.794, 19.942], [3.022, 4.194, 21.955], [10.02, 6.999, 21.896], [8.269, 7.044, 19.941], [10.03, 0.518, 18.285], [8.399, 1.579, 17.931], [6.52, 7.001, 21.896], [10.022, 4.19, 21.949], [2.536, 0.213, 15.244], [3.024, 0.381, 20.429], [0.408, 0.356, 16.311], [6.521, 1.752, 21.898], [6.521, 5.631, 20.425], [10.502, 4.834, 15.553], [1.099, 9.157, 17.13], [5.767, 0.792, 16.385], [2.705, 2.479, 15.52], [8.271, 9.768, 20.138], [6.522, 0.381, 20.428], [10.022, 9.439, 21.949], [6.522, 4.193, 21.952], [9.264, 3.097, 15.554], [4.769, 7.042, 19.939], [4.752, 5.393, 15.788], [6.74, 0.548, 18.15], [2.332, 4.073, 16.935], [3.833, 7.953, 15.081], [4.771, 4.516, 20.138], [4.771, 8.293, 21.526], [6.4, 5.14, 18.337], [4.108, 4.034, 12.17], [8.272, 3.046, 21.526], [1.956, 0.177, 13.155], [6.226, 4.458, 16.65], [4.772, 9.766, 20.139], [0.424, 9.742, 14.475], [2.949, 6.012, 15.368], [3.03, 9.069, 16.429], [10.023, 0.381, 20.426], [1.275, 9.767, 20.139], [3.022, 5.63, 20.425], [8.271, 4.517, 20.137], [9.961, 6.973, 16.992], [4.013, 6.315, 13.384], [7.299, 2.651, 16.482], [4.662, 2.431, 16.076], [1.354, 6.833, 14.071], [10.022, 1.749, 21.898], [1.27, 7.042, 19.941], [1.91, 1.515, 17.306], [2.578, 3.408, 12.899], [2.279, 7.052, 16.953], [9.326, 6.654, 14.315], [9.15, 5.95, 10.904], [4.854, 7.442, 14.048], [8.078, 5.097, 16.021], [0.842, 7.619, 17.24], [6.404, 10.396, 14.75]]}, "run_times": ["melt and quench of 2 cells with the learned potential PET-MAD, 64 runs (152 atoms): 2,042 to 4,110 s each on 4 vCPUs (AMD EPYC, Intel Xeon).", "r²SCAN relaxation, 128 runs (152 atoms): 95 to 919 s each on 16 vCPUs (AMD EPYC, Intel Xeon).", "HSE06 single point, 4 runs (152 atoms): 384 to 696 s each on 16 vCPUs (AMD EPYC, Intel Xeon)."]}